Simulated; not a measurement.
{"formula": "ZrMoSb4", "space_group": "Cm", "property": "Mössbauer parameters", "of": {"nucleus": "121Sb"}, "method": {"name": "r²SCAN", "program": "dft", "known_error": "In our tests its isomer shifts missed 16 measured ones by 0.5 mm/s on average, and its quadrupole couplings missed 83 measured ones of various elements, three of them Sb's, by 10% in the median."}, "notes": ["The parameters are for atoms at rest. Velocities are for the γ ray of 37.13 keV. The coupling is eQVzz, for the ground level's tabulated quadrupole moment Q of −543 mb (Stone, IAEA, INDC(NDS)-0833, 2021). A site's number counts its element's sites in the structure's order.", "The isomer shift is against InSb, from the density at the nucleus by a straight line that is fitted to the measured shifts of 16 sites. In our tests that line put InSb itself at +0.47 mm/s, and not at zero. How well it ranks similar crystals hasn't been tested.", "Spin–orbit coupling is left out, which can move the gradients at and beside Sb. In our tests it moved some heavy elements' by next to nothing, and Bi's in Bi₂Se₃ by over half."], "caution": "The crystal's structure or ground state is in some doubt; see the notes after the results.", "values": {"sites": {"Sb1": {"isomer_shift_mm_per_s": -0.26, "quadrupole_coupling_mm_per_s": -9.57, "Vzz_1e21_V_per_m2": 21.8, "asymmetry": 0.67, "Vzz_axis": "at 19° to its shortest bond (to Sb)"}, "Sb2": {"isomer_shift_mm_per_s": -0.07, "quadrupole_coupling_mm_per_s": 7.16, "Vzz_1e21_V_per_m2": -16.3, "asymmetry": 0.17, "Vzz_axis": "at 88° to its shortest bond (to Mo)"}, "Sb3": {"isomer_shift_mm_per_s": 0.32, "quadrupole_coupling_mm_per_s": 5.92, "Vzz_1e21_V_per_m2": -13.5, "asymmetry": 0.37, "Vzz_axis": "towards a neighbouring Zr"}, "Sb4": {"isomer_shift_mm_per_s": -0.32, "quadrupole_coupling_mm_per_s": 12.02, "Vzz_1e21_V_per_m2": -27.4, "asymmetry": 0.24, "Vzz_axis": "at 48° to its shortest bond (to Mo)"}}, "mean_isomer_shift_mm_per_s": -0.08}, "structure": {"cell": {"a": 10.334, "b": 3.666, "c": 8.505, "beta": 119.39}, "sites": [["Zr", "2a", 0, 0, 0], ["Mo", "2a", 0.3046, 0, 0.3849], ["Sb", "2a", 0.2918, 0, 0.7124], ["Sb", "2a", 0.5614, 0, 0.309], ["Sb", "2a", 0.7586, 0, 0.1026], ["Sb", "2a", 0.9943, 0, 0.6437]], "relaxed_in": "r²SCAN", "starting_structure": "a calculated one, made by putting other elements into a structure from the Materials Project or the Crystallography Open Database and relaxing it with the learned potential PET-OMat"}, "ground_state": {"method": "r²SCAN", "program": "dft", "energy_above_hull_meV_per_atom": 18, "magnetic_order": "none"}, "notes_on_the_results": {"notes": ["By Löwdin's projections, Sb1's valence shell holds 1.63 s and 3.36 p electrons, of which the p orbital along the axis of Vzz holds 0.96 electrons, and the two across it 1.20 each on average; Sb2's valence shell holds 1.64 s and 3.35 p electrons, of which the p orbital along the axis of Vzz holds 1.22 electrons, and the two across it 1.07 each on average; Sb4's valence shell holds 1.62 s and 3.28 p electrons, of which the p orbital along the axis of Vzz holds 1.28 electrons, and the two across it 1.00 each on average. These counts move charge from anions to cations, so they compare only between sites with like neighbours, and to about 0.03 electron. In our tests such counts followed large changes of a gradient, but not always those of about 10%. In a few test crystals an s electron was worth about −19 mm/s of shift, and a p electron +1.", "The remaining notes are on the crystal's structure and ground state.", "The ground state's bands, in r²SCAN, touch or overlap only slightly, and that functional can close a real gap."]}, "run_times": {"this_property": ["r²SCAN single point with electric field gradients, 2 runs (6 atoms): 31 s (1,470 k-points) and 41 s (2,916 k-points) on 16 vCPUs (AMD EPYC).", "r²SCAN single point (6 atoms, 675 k-points): 54 s on 4 vCPUs (AMD EPYC).", "Together these used 23 vCPU-minutes."]}}